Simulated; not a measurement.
{"material": "I4/mcm W₂B(001) on Fd-3m SrPd₂(100)", "family": "joints between two conductors", "design": {"substrate": "SrPd2", "film": "W2B", "fit": 1}, "method": "One abrupt interface between two stoichiometric slabs in vacuum, at 0 K, with the film strained to the substrate. Indices are on the axes of each space group's standard setting. Each crystal was relaxed beforehand in r²SCAN+rVV10 in VASP. The learned potential PET-MAD ranked its faces and endings, and with D3 chose the arrangement, and but for magnetic metals and some other magnets set the film's thinning and inner displacements and each slab's far face, which DFT holds as they are. r²SCAN+rVV10 in our DFT code (PAW, 480 eV, dipole correction) relaxed up to 6 Å on each side of the interface, and the same atoms of each slab alone, for up to three pairs of endings. The values are those of the pair with the highest work of separation less the cost of its two cuts, which is the potential's less what the bare slabs gain in DFT.", "check_against_measurements": {"summary": "The works were compared with published values for 30 pairs. The 6 pairs of solid elements, whose values rest on estimated surface energies, were 0.27 J/m² off (root mean square), but the 24 of a metal on a carbide, nitride or boride, mostly measured as liquid drops and then raised by 28% (the median by which the solid metals' calculated surface energies exceed their liquids' measured surface tensions), were 1.3 J/m² too high on average, and their differences hardly beat predicting none (1.15 against 1.26 J/m²). The work functions of 41 faces, nearly all of elements, were 0.31 eV off, and 0.11 eV too low on average. Works between other compounds, and the distance, are unchecked. About a fifth of the library was added after this comparison: most of its magnets, ordered alloys and semimetals, every crystal of over 24 atoms, and those with Pr, Nd or a noble gas.", "properties": {"work of separation": {"bar": "missed, with an error in a change of 1.18 J/m², against a bar of 0.45 and 1.44 for predicting no change", "least_change_taken_as_resolved": "1.45 J/m²"}, "contact potential": {"bar": "missed, with an error in a change of 0.41 eV, against a bar of 0.30 and 0.82 for predicting no change", "least_change_taken_as_resolved": "0.45 eV"}}}, "warnings": ["Nothing tests how far the two crystals would react in time, or whether this interface could be grown. Other faces, endings or oxygen contents can give very different values."], "substrate": {"formula": "SrPd2", "space_group": "Fd-3m", "lattice_lengths_A": [7.834, 7.834, 7.834], "face": "(100)", "cells_in_the_ending": 1, "outer_planes_before_relaxing": "Pd₂, Sr at 1.0 Å, Pd₂ at 2.0 Å, Sr at 2.9 Å", "on_the_relaxed_bare_face": "each element's outermost atom lies at a depth of 0.0 Å for Pd and 0.3 Å for Sr", "bare_work_function_eV": 3.85}, "film": {"formula": "W2B", "space_group": "I4/mcm", "lattice_lengths_A": [5.542, 5.542, 4.753], "face": "(001)", "cells_in_the_ending": 1, "outer_planes_before_relaxing": "W₄, B₂ at 1.2 Å, W₄ at 2.4 Å", "on_the_relaxed_bare_face": "each element's outermost atom lies at a depth of 0.0 Å for W and 0.8 Å for B", "note": "The lattice lengths are the unstrained crystal's, and the bare levels the strained film's.", "bare_work_function_eV": 5.15}, "fit": "1 cell of W₂B(001) on 1 of SrPd₂(100), with [100] along [011], in 30.7 Å² and 48 atoms; the film is strained by −0.1% and −0.1% in the plane and +0.4% along its normal", "values": {"work_of_separation_J_per_m2": 3.44, "shortest_distance_across_A": 2.58, "contact_potential_eV": 1.31}, "standard_errors": {}, "definitions": {"work_of_separation_J_per_m2": "The energy to part the interface into two relaxed slabs, with the film still strained.", "shortest_distance_across_A": "The shortest distance between an atom of the substrate and one of the film.", "contact_potential_eV": "The film's work function less the substrate's, on the bare faces that join."}, "search": ["the learned potential PET-MAD, with D3's dispersion, relaxed 72 placings of 9 pairs of endings, and has a work of separation of 3.68 J/m² for this one", "SrPd₂ ends, before relaxing and in one cell of its face, in Pd₂, Sr at 1.0 Å, Pd₂ at 2.0 Å, Sr at 2.9 Å", "W₂B ends, before relaxing and in one cell of its face, in W₄, B₂ at 1.2 Å, W₄ at 2.4 Å"], "other_endings": ["in the same DFT with W₂B ending in B, W₄ at 1.2 Å, B₂ at 2.4 Å (the cut goes through a plane of B₂, and leaves it partly filled, with B), which ranks 0.27 J/m² behind: contact potential +1.29 eV and work of separation 3.24 J/m², with a bare work function of 5.14 eV for W₂B and W–Pd nearest across (its joined cell's furthest atom, of B, moved 0.30 Å)", "in the same DFT with W₂B ending in B₂, W₄ at 1.2 Å, B₂ at 2.4 Å, which ranks 0.61 J/m² behind: contact potential +1.27 eV and work of separation 2.84 J/m², with a bare work function of 5.12 eV for W₂B and B–Pd nearest across (its joined cell's furthest atom, of B, moved 0.53 Å)"], "bonding": "shortest distance across 2.58 Å (W–Pd, the film's atom first); contacts within 1.17 times their covalent radii and 0.7 Å of both atoms' shortest: W–Pd 19.6 per nm² at 2.58–2.80 Å, W–Sr 3.3 per nm² at 3.25 Å", "structure": {"cell_A": [[5.539, 0.0, 0.0], [0.0, 5.539, 0.0], [0.0, 0.0, 38.4]], "symbols": "Sr Pd Pd Sr Pd Pd Sr Pd Pd Sr Pd Pd Sr Pd Pd Sr Pd Pd B B W W W W B B W W W W B B W W W W B B W W W W B B W W W W", "substrate_atoms": 18, "positions_from_the_learned_potential_A": [[5.54, 0.0, 7.68], [1.42, 2.77, 8.77], [4.11, 2.77, 8.78], [2.77, 0.0, 9.82], [0.0, 4.17, 10.66], [0.0, 1.38, 10.66], [2.77, 2.77, 11.7], [4.16, 0.0, 12.65], [1.38, 0.0, 12.65], [5.53, 2.75, 13.65], [2.77, 1.4, 14.59], [2.78, 4.17, 14.6], [0.0, 5.5, 15.55], [1.36, 2.8, 16.51], [4.12, 2.79, 16.54], [2.77, 0.05, 17.6], [5.54, 4.03, 18.56], [5.49, 1.31, 18.34], [2.71, 1.23, 30.72], [5.48, 4.0, 30.7], [0.9, 2.18, 29.99], [4.53, 0.27, 29.99], [1.76, 4.95, 29.99], [3.67, 3.05, 29.99], [5.48, 4.0, 28.73], [2.72, 1.23, 28.83], [3.64, 4.97, 27.63], [1.79, 3.03, 27.63], [4.51, 2.16, 27.63], [0.91, 0.3, 27.63], [2.71, 1.23, 26.27], [5.48, 4.0, 26.54], [0.84, 2.19, 25.25], [4.58, 0.27, 25.25], [1.75, 4.9, 25.25], [3.68, 3.09, 25.25], [5.48, 3.99, 23.92], [2.72, 1.23, 24.19], [3.61, 4.98, 22.89], [1.81, 3.02, 22.88], [4.5, 2.15, 22.84], [0.91, 0.32, 22.88], [2.73, 1.24, 21.47], [5.48, 3.99, 21.84], [0.89, 2.29, 20.54], [4.59, 0.18, 20.55], [1.69, 4.87, 20.57], [3.76, 3.16, 20.46]], "relaxed_positions_A": [[5.54, 0.0, 7.68], [1.42, 2.77, 8.77], [4.11, 2.77, 8.78], [2.77, 0.0, 9.82], [0.0, 4.17, 10.66], [0.0, 1.38, 10.66], [2.77, 2.77, 11.7], [4.16, 0.0, 12.65], [1.38, 0.0, 12.65], [5.54, 2.75, 13.64], [2.77, 1.38, 14.59], [2.78, 4.16, 14.6], [0.01, 5.5, 15.54], [1.38, 2.77, 16.51], [4.12, 2.76, 16.54], [2.78, -0.02, 17.62], [5.53, 4.03, 18.6], [5.5, 1.33, 18.38], [2.72, 1.25, 30.78], [5.49, 4.02, 30.75], [0.9, 2.2, 30.05], [4.53, 0.29, 30.05], [1.76, 4.97, 30.04], [3.67, 3.07, 30.05], [5.49, 4.02, 28.78], [2.72, 1.25, 28.89], [3.64, 4.99, 27.68], [1.79, 3.05, 27.68], [4.51, 2.18, 27.69], [0.92, 0.32, 27.68], [2.72, 1.25, 26.33], [5.49, 4.02, 26.6], [0.85, 2.23, 25.3], [4.58, 0.27, 25.3], [1.74, 4.92, 25.31], [3.69, 3.11, 25.3], [5.48, 4.02, 23.96], [2.72, 1.25, 24.27], [3.61, 5.01, 22.93], [1.82, 3.03, 22.93], [4.48, 2.16, 22.89], [0.94, 0.35, 22.93], [2.73, 1.27, 21.5], [5.47, 4.01, 21.9], [0.89, 2.29, 20.6], [4.57, 0.21, 20.59], [1.68, 4.92, 20.63], [3.76, 3.16, 20.53]], "largest_force_eV_per_A": 0.038}, "run_times": ["structure search with the learned potential PET-MAD and D3 (48 atoms): 162 s on 16 vCPUs (AMD EPYC).", "r²SCAN+rVV10 relaxation of a slab in our DFT code, 7 runs (18 to 48 atoms): 21 to 215 s each on 16 vCPUs (AMD EPYC, Intel Xeon).", "r²SCAN+rVV10 single point of a slab in our DFT code, 7 runs (18 to 48 atoms): 12 to 224 s each on 16 vCPUs (AMD EPYC, Intel Xeon)."]}